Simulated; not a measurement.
{"formula": "MgHg2S3", "space_group": "Cmc2_1", "property": "point defect", "of": {"defect": "Hg on S's site", "site": ["S", "8b", 0.1608, 0.3306, 0.8799]}, "method": {"name": "r²SCAN+rVV10 supercell at one k-point, searched from several starting structures in PBEsol, corrected for its size, and set against HSE06's band edges", "program": "VASP 6.6.1, with our DFT code for the band edges and the permittivity, and pydefect 0.10.1 for the correction"}, "notes": ["Charges from +2 to −4 were calculated, in a supercell of 48 atoms whose images lie 9.8 Å apart. There, at one mean-value k-point, away from Γ, VASP relaxed 22 defect structures with PBEsol, and then, with r²SCAN+rVV10, the best at each charge that the defect held. A relaxation stops, often at its first step in the second functional, once it is predicted to gain under 4 meV more in the first or 8 meV in the second, and that gain is counted. One that runs out of steps may have up to 50 meV left. The size correction (after Kumagai and Oba) uses a static permittivity of 12.3 to 14.3 by axis.", "Only the nearest neighbours are listed, so longer bonds may be left out.", "The remaining notes are on the crystal's structure and ground state.", "Without spin–orbit coupling, a narrow gap in r²SCAN+rVV10 of a compound of Sb, Te, Hg or Tl can be too wide as well as too narrow."], "caution": "Some of these results are doubtful; see the notes after them.", "structure": {"cell": {"a": 12.297, "b": 7.113, "c": 6.719}, "sites": [["Mg", "4a", 0, 0.1656, 0], ["Hg", "8b", 0.1652, 0.3282, 0.4989], ["S", "4a", 0, 0.1514, 0.3625], ["S", "8b", 0.1608, 0.3306, 0.8799]], "relaxed_in": "r²SCAN+rVV10", "starting_structure": "a calculated one from the Alexandria database"}, "values": {"host_band_gap_eV": 1.75, "stable_charges": [2, 0], "further_charges_may_be_stable": true, "transition_levels": [{"charges": "+2/0", "above_valence_band_eV": 1.53, "below_conduction_band_eV": 0.22}], "formation_energy_with_fermi_level_at_valence_band_top_eV": {"+2": -0.93, "0": 2.13, "-1": 4.25, "-2": 6.07}, "formation_energy_with_fermi_level_in_mid_gap_eV": 0.83, "growth_for_these_energies": {"favours_the_defect": "most", "chemical_potentials_from_elements_at_0_K_eV": {"Hg": 0.0, "S": -0.48}, "in_equilibrium_with": ["the phases into which the crystal would decompose, in its place", "elemental Hg", "solid HgS from the Materials Project"]}, "opposite_growth": {"chemical_potentials_from_elements_at_0_K_eV": {"Hg": -0.47, "S": -0.01}, "in_equilibrium_with": ["the phases into which the crystal would decompose, in its place", "solid HgS from the Materials Project", "solid MgS from the Materials Project", "solid MgS₂ (structure by analogy)"], "adds_to_formation_energy_eV": 0.94}}, "ground_state": {"method": "r²SCAN+rVV10", "program": "our DFT code", "energy_above_hull_meV_per_atom": 53, "magnetic_order": "none"}, "notes_on_the_results": {"notes": ["Aligned by the mean electrostatic potential, HSE06's valence-band top lies 0.37 eV below r²SCAN+rVV10's, and its conduction-band bottom 0.25 eV above r²SCAN+rVV10's, whose gap is 1.13 eV with the supercell's settings. These values leave out spin–orbit coupling, which narrows the ground state's gap by 0.03 eV. Unless it is said below, a deep level stays put while those edges move, so its depth changes by that edge's shift.", "The level (+2/0) takes more than one electron at once, but there the charge +1 lies 0.04 eV higher with its electron self-trapped (and its self-interaction taken out), so near that a negative U isn't shown. No negative state was found to be stable in the gap (though the crossing (0/−1) lies only 0.36 eV inside the conduction band).", "At a charge of 0, it has 4 Hg at 2.85 to 3.32 Å and 1 Mg at 3.15 Å, where S had 1 Mg at 2.44 Å and 3 Hg at 2.55 Å, and lies 1.2 Å off the site, and 3 Hg atoms have moved 0.9 to 1.1 Å off their sites. At a charge of +2, it has 1 Mg at 3.03 Å and 3 Hg at 3.05 Å, where S had 1 Mg at 2.44 Å and 3 Hg at 2.55 Å.", "At a charge of −2 it or the atoms near it can rearrange, but the best such structure that was found misses being stable by 0.44 eV where it comes nearest: it has 3 Hg at 2.59 to 3.04 Å and 1 Mg at 3.06 Å, where S had 1 Mg at 2.44 Å and 3 Hg at 2.55 Å, and lies 1.2 Å off the site, and 2 Hg atoms have moved 1.2 to 1.3 Å off their sites.", "These energies put the crystal 53 meV per atom above its competing phases of other formulas, so it is taken as level with them, which narrows the chemical potentials' range or fixes them.", "The following capture's numbers are only for information, and aren't settled, since one of its two states is never stable. At a charge of +1 the defect can capture a hole from the valence-band top, which frees 1.57 eV. The atoms then move, by 14.6 amu^½ Å in mass-weighted distance, and give 0.68 eV to phonons, so the emission peaks at 0.89 eV. Of that relaxation, 0.12 eV is the correction for the cell's size, mostly for the ions' polarisation beyond it. The motion and its forces are only those within the cell. By the forces that set off that motion, the phonons' mean energy is 18 meV, and so the Huang–Rhys factor is 38. That makes the band 0.26 eV wide at half its height in the cold, and 0.45 eV at 300 K. The two states' parabolas cross 0.29 eV up, which is the classical barrier to capture without light. Any error in HSE06's gap passes into these energies. This capture is at the level (+2/+1), 1.57 eV above the valence-band top and 0.18 eV below the conduction-band bottom. That isn't among the levels above, since the state at a charge of +1 misses being stable by 0.04 eV where it comes nearest. In that state the electron traps itself. It is shared by two Hg, which close from 3.06 to 2.79 Å and hold 30% and 15% of its orbital.", "It didn't settle on every site, so a lower one may have been missed.", "With the Fermi level at the valence-band top, the formation energy is 0.64 eV at a charge of +1. By these runs that charge is never stable.", "With the Fermi level less than 0.46 eV above the valence-band top its energy is below zero, so it would form until it had pushed the Fermi level back. No growth is in equilibrium with so unstable a crystal. Its own atoms' chemical potentials are on average 0.05 eV higher than those that are used, and one element's may be many times that, which would shift the formation energies, but not the levels."], "on_the_method": {"known_error": "This sort of defect wasn't checked systematically, but donors' levels deeper than 0.1 eV were 0.4 eV from measured ones on average, and anion vacancies' 0.6 eV; formation energies were 0.5 eV off for Schottky and Frenkel pairs, nearly all in halides, and a like calculation of neutral oxygen vacancies was 0.8 eV off."}}, "run_times": {"this_property": ["Our DFT code, r²SCAN single point, 2 runs (12 atoms): 12 s (36 k-points) and 14 s (128 k-points) on 4 vCPUs (AMD EPYC).", "Our DFT code, r²SCAN single point with band energies, 2 runs (12 atoms, 36 k-points): 11 s (bands at 4 k-points) and 29 s (bands at 57 k-points) on 4 vCPUs (AMD EPYC).", "Our DFT code, HSE06 single point (12 atoms, 64 k-points): 79 s on 16 vCPUs (AMD EPYC).", "Our DFT code, r²SCAN single point with band energies (12 atoms, 64 k-points, bands at 4 k-points): 18 s on 4 vCPUs (AMD EPYC).", "Our DFT code, r²SCAN DFPT Γ-point phonons, permittivity and Born charges with their ground state (12 atoms, 96 k-points, 288-point k-mesh for the density and further k-points of its own for the field's response): 2.7 min on 16 vCPUs (AMD EPYC).", "pydefect, finite-size charge corrections, 30 runs: 2 to 4 s each on 4 vCPUs (AMD EPYC), summing to 76 s.", "Its runs, timed or not, include those on the perfect crystal, and any on an element, but not those behind its hull of competing phases."]}}